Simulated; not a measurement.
{"formula": "Bi2Se3", "space_group": "P2_1/m", "property": "Bader charges", "method": {"name": "r²SCAN+rVV10, with Bader's analysis of the density", "program": "our DFT code", "known_error": "In our tests on over 100 crystals, our DFT code's and VASP's mean charges of an element differed by 0.01 e in the median, and by about 0.3 e at most, in perchlorates, where our DFT code's match a calculation with all the electrons."}, "notes": ["Sites are numbered by element in the order of the structure's list, and are given only where an element's atoms differ by 0.05 e or more.", "A Bader charge is not an oxidation state: in a salt it's usually smaller, and in an alloy it also counts how the atoms share the space.", "Our own script averages the atoms' charges, and gives any maximum of the density on a bond between two like atoms of a non-metal or metalloid to those atoms.", "The values leave out spin–orbit coupling.", "The remaining notes are on the crystal's structure and ground state.", "Without spin–orbit coupling, the gap in r²SCAN+rVV10 of a compound of Pb, Bi or Po can be far wider than the real one, as it is in PbTe and Bi₂Te₃.", "With spin–orbit coupling a gap in r²SCAN+rVV10 is usually too narrow, so it needn't be nearer the real one than the gap without."], "structure": {"cell": {"a": 7.2, "b": 4.139, "c": 10.261, "beta": 88.39}, "sites": [["Bi", "2e", 0.0953, 0.25, 0.1455], ["Bi", "2e", 0.747, 0.25, 0.5175], ["Se", "2e", 0.0756, 0.25, 0.6666], ["Se", "2e", 0.4246, 0.25, 0.329], ["Se", "2e", 0.752, 0.25, 0.0148]], "relaxed_in": "r²SCAN+rVV10", "starting_structure": "a calculated one from the Alexandria database"}, "values": {"mean_charges_e": {"Bi": 1.12, "Se": -0.75}, "charges_of_unlike_sites_e": {"Se1": -0.82, "Se2": -0.75, "Se3": -0.67}, "mean_basin_volumes_Å3": {"Bi": 24.0, "Se": 34.8}}, "ground_state": {"method": "r²SCAN+rVV10", "program": "our DFT code", "energy_above_hull_meV_per_atom": 13, "magnetic_order": "none"}, "notes_on_the_results": {"notes": ["The remaining notes are on the crystal's structure and ground state.", "The crystal lies 13 meV per atom above another structure of this formula, a measured one (COD 9011965) in space group R-3m."]}, "run_times": {"this_property": ["Our DFT code, r²SCAN+rVV10 single point with Bader charges (10 atoms, 126 k-points): 13 s on 16 vCPUs (AMD EPYC)."]}}